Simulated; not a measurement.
{"formula": "Y(NH3)5(BH4)3", "space_group": "P6_3", "property": "band gap", "method": {"name": "HSE06, without phonons or spin–orbit coupling, but for the values that name the coupling", "program": "dft", "known_error": "In our tests on crystals of molecules or rare-gas atoms, HSE06's gap was 2 to 4.6 eV narrower than our G₀W₀'s and 3.8 narrower than one measured band gap, though 0.3 above one edge of absorption."}, "notes": ["HSE06's band edges were sought on its k-mesh, at points where the ground state's bands lie at or near their edges, and where its own levels pointed to a narrower gap. So a place that symmetry doesn't fix is usually taken from those bands, and is only rough.", "Coordinates of k are in the reciprocal axes of the conventional cell."], "structure": {"cell": {"a": 9.124, "c": 9.247}, "sites": [["N", "2b", "1/3", "2/3", 0], ["N", "2b", "1/3", "2/3", 0.5274], ["N", "6c", 0.0681, 0.39, 0.3131], ["H", "6c", 0.0472, 0.6665, 0.3648], ["H", "6c", 0.0246, 0.218, 0.7177], ["H", "6c", 0.066, 0.2922, 0.2583], ["H", "6c", 0.0383, 0.6071, 0.7858], ["H", "6c", 0.054, 0.3533, 0.4186], ["H", "6c", 0.0778, 0.6437, 0.1524], ["H", "6c", 0.1519, 0.471, 0.7419], ["H", "6c", 0.2292, 0.5682, 0.5742], ["H", "6c", 0.2358, 0.5598, 0.9557], ["Y", "2b", "1/3", "2/3", 0.2692], ["B", "6c", 0.0136, 0.3425, 0.7444]], "relaxed_in": "r²SCAN+rVV10", "starting_structure": "a calculated one from the Materials Project"}, "values": {"band_gap_eV": 6.44, "gap_type": "indirect", "valence_top_at": "A", "conduction_bottom_at": "K", "least_direct_gap_eV": 6.57, "least_direct_gap_at": "near k = (0, 0, 0.13)", "band_gap_with_spin_orbit_eV": 6.44}, "ground_state": {"method": "r²SCAN+rVV10", "program": "dft", "energy_above_hull_meV_per_atom": 35, "band_gap_eV": 5.45, "magnetic_order": "none"}, "notes_on_the_results": {"notes": ["Spin–orbit coupling doesn't change the gap in r²SCAN on this structure, and so is taken not to change HSE06's."]}, "run_times": {"this_property": ["HSE06 single point with band energies (72 atoms, 2×2×2 k-mesh, bands at 3 k-points): 30 s on 16 vCPUs (AMD EPYC).", "r²SCAN single point, 2 runs (72 atoms): 9 s (3×3×3 k-mesh) and 14 s (4×4×4 k-mesh) on 16 vCPUs (AMD EPYC).", "r²SCAN single point with band energies, 2 runs (72 atoms, 3×3×3 k-mesh): 21 s (bands at 30 k-points) and 27 s (bands at 48 k-points) on 16 vCPUs (AMD EPYC).", "r²SCAN+SOC single point with band energies (72 atoms, 3×3×3 k-mesh, with a search for the band edges over many further k-points): 70 s on 16 vCPUs (AMD EPYC).", "Together these used 46 vCPU-minutes.", "Of these, the runs added for a study of the band edges with spin–orbit coupling (methods run: r²SCAN, r²SCAN+SOC) used 38 vCPU-minutes.", "A calculation may also rest on runs that weren't added for it."]}}